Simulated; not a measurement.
{"formula": "PtSnO4", "space_group": "Cmmm", "property": "relaxed structure and formation energy", "method": {"name": "r²SCAN", "program": "our DFT code", "known_error": "On oxides and halides in our tests, it missed measured formation enthalpies by 0.07 eV per atom and volumes by 1% on average. Its competing phases and elements may have used any of our builds. Put on one zero, their energies agreed within 0.13 meV per atom in nine of ten, but about one magnetic run in fifty ended in another state."}, "notes": ["A learned potential took the relaxation's first steps, and DFT finished it. No distortion of lower symmetry was looked for, except any that an order of spins or orbitals brings, so the crystal may be unstable against one.", "The values with spin–orbit coupling rest on a further run, with no atom moved. All the others leave it out. In our tests on six compounds, our DFT code and VASP differed by 0.01 eV per atom on average in the coupling's effect on the formation energy.", "The hull is built from a list of measured and predicted phases of these elements, in the same method. Most of those were relaxed by a learned potential and then loosely by DFT, which in a few left the potential's cell as it was.", "In our tests the cohesive energies of 22 transition metals missed by 0.4 eV per atom on average, and a compound carries its elements' errors in proportion.", "A label such as O1 counts that element's sites, in the structure's order.", "The formation energy is relative to fcc Pt, grey Sn and O₂ molecules.", "Our list of phases has no other structure of this formula, so none was compared.", "Its two gaps alone don't show whether spin–orbit coupling has inverted the bands."], "caution": "Some of these results are doubtful; see the notes after them.", "structure": {"cell": {"a": 6.539, "b": 6.599, "c": 3.198}, "sites": [["Pt", "2a", 0, 0, 0], ["Sn", "2c", 0.5, 0, 0.5], ["O", "4g", 0.3047, 0, 0], ["O", "4j", 0, 0.1862, 0.5]], "relaxed_in": "r²SCAN", "before_relaxation": {"source": "a calculated one from the Open Quantum Materials Database", "space_group": "Cmmm", "cell": {"a": 6.549, "b": 6.596, "c": 3.23}, "sites": [["Pt", "2a", 0, 0, 0], ["Sn", "2c", 0.5, 0, 0.5], ["O", "4g", 0.305, 0, 0], ["O", "4j", 0, 0.1861, 0.5]]}}, "values": {"formation_energy_eV_per_atom": -1.22, "energy_above_hull_meV_per_atom": 27, "cohesive_energy_eV_per_atom": 4.6, "band_gap_eV": 0.16, "gap_is_direct": true, "least_direct_gap_eV": 0.16, "density_g_per_cm3": 9.09, "volume_Å3_per_atom": 11.5, "magnetic_order": "none", "formation_energy_with_spin_orbit_eV_per_atom": -1.235, "band_gap_with_spin_orbit_eV": 0.44, "least_direct_gap_with_spin_orbit_eV": 0.47, "dimensions_of_bonding": 3, "is_polar": false, "nearest_neighbours_Å": {"Pt–O": 1.99, "Sn–O": 2.05}, "neighbours": {"Pt": "6 O (2 at 1.99 and 4 at 2.02 Å) [PtO₆ octahedron, angles 75 to 105°]", "Sn": "6 O (4 at 2.05 and 2 at 2.07 Å) [SnO₆ octahedron, angles 77 to 103°]", "O1": "1 Pt at 1.99 Å and 2 Sn at 2.05 Å", "O2": "2 Pt at 2.02 Å and 1 Sn at 2.07 Å"}, "shortest_distances_of_other_pairs_Å": {"Pt–Pt": 3.2, "Sn–Sn": 3.2, "Pt–Sn": 3.64}, "lowest_mixture_of_other_formulas": [{"formula": "PtO2", "space_group": "Pnnm", "share_of_atoms": 0.5, "formation_energy_eV_per_atom": -0.625, "structure_is_from": "the Materials Project"}, {"formula": "SnO2", "space_group": "P4_2/mnm", "share_of_atoms": 0.5, "formation_energy_eV_per_atom": -1.869, "structure_is_from": "the Materials Project"}], "energy_above_that_mixture_meV_per_atom": 27}, "notes_on_the_results": {"notes": ["With a gap as narrow as this crystal's, r²SCAN can put the wrong valley lowest, as it does in Ge.", "Through its 6 O, Pt shares edges with 2 Pt, and corners with 8 Sn. Through its 6 O, Sn shares edges with 2 Sn, and corners with 8 Pt.", "The relaxed crystal is itself among the listed phases, one from OQMD.", "No moments survive from a start with parallel spins.", "The band gap is direct, at the zone-boundary point k = (0, 1, 0). Here k is in the reciprocal axes of the conventional cell.", "In r²SCAN, a gap as narrow as this crystal's is often half the real one, or less."]}, "run_times": {"relaxation_and_ground_state": ["The learned potential PET-MAD, first guess at the structure, which DFT may not use (6 atoms): 9 s on 4 vCPUs (Intel Xeon).", "Our DFT code, r²SCAN single point, 3 runs (6 atoms): from 7 s (128 k-points, spin-polarised) to 9 s (512 k-points) on 4 vCPUs (Intel Xeon), summing to 24 s.", "Our DFT code, r²SCAN relaxation (6 atoms, 250 k-points, 5 steps): 9 s on 4 vCPUs (Intel Xeon).", "Our DFT code, r²SCAN single point with band energies, 2 runs (6 atoms, 300 k-points): 4 s (bands at 4 k-points) and 11 s (bands at 274 k-points) on 4 vCPUs (Intel Xeon).", "Our DFT code, r²SCAN+SOC single point with band energies (6 atoms, 160 k-points, bands at 9 k-points): 11 s on 4 vCPUs (Intel Xeon).", "Our DFT code, r²SCAN+SOC single point with band energies (6 atoms, 160 k-points, with a search for the band edges over many further k-points): 3 s on 16 vCPUs (AMD EPYC).", "Together these used 5.3 vCPU-minutes."]}}